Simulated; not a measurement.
{"formula": "Tb3Os", "space_group": "Pnma", "property": "electric field gradients and quadrupole couplings", "method": {"name": "r²SCAN", "program": "our DFT code", "known_error": "These runs use's own PAW data, which differ from the ground state's."}, "notes": ["The gradients are for atoms at rest. Vzz is the tensor's principal value of largest size. A coupling is the size of eQVzz/h, for the isotope's tabulated quadrupole moment Q (Stone, IAEA, INDC(NDS)-0833, 2021). A site's number counts its element's sites in the structure's order.", "Spin–orbit coupling is left out, which can move the gradients at and beside Os. In our tests it moved some heavy elements' by next to nothing, and Bi's in Bi₂Se₃ by over half.", "We haven't compared a gradient at Os with measurement, so the known error doesn't cover it.", "In our tests on five metals of lanthanides with 4f in the core, each relaxed in both codes, our DFT code's and VASP's gradients at atoms other than the lanthanide and Pt differed by up to a quarter, and small ones and their asymmetries by more.", "Any hyperfine field from the 4f moments of Tb is left out.", "The remaining notes are on the crystal's structure and ground state.", "Tb is calculated as trivalent, with its 4f electrons held in the core, so their moment and levels are left out. Its PAW file is pslibrary's, regenerated with an added f projector that was set by agreement with VASP.", "The ground state's values with spin–orbit coupling are our DFT code's without it, plus the changes that VASP finds in r²SCAN, since our DFT code can't add it with our PAW files that hold 4f electrons in the core."], "caution": "Some of these results are doubtful; see the notes after them.", "structure": {"cell": {"a": 7.369, "b": 9.093, "c": 6.367}, "sites": [["Tb", "4c", 0.043, 0.25, 0.1301], ["Tb", "8d", 0.1738, 0.0641, 0.67], ["Os", "4c", 0.3851, 0.25, 0.9635]], "relaxed_in": "r²SCAN", "starting_structure": "a calculated one from the Materials Project"}, "values": {"sites": {"Tb1": {"Vzz_1e21_V_per_m2": null}, "Tb2": {"Vzz_1e21_V_per_m2": null}, "Os": {"Vzz_1e21_V_per_m2": 14.2, "asymmetry": 0.02, "Vzz_axis": "at 16° to its shortest bond (to Tb)", "isotope": "189Os", "quadrupole_coupling_size_MHz": 296, "highest_NQR_line_MHz": 148}}}, "ground_state": {"method": "r²SCAN", "program": "our DFT code", "energy_above_hull_meV_per_atom": null, "magnetic_order_without_4f_moments": null}, "notes_on_the_results": {"notes": ["In 10²¹ V/m², Vzz comes out as −10.2 (asymmetry 0.91) at Tb1 and −11.9 (asymmetry 0.87) at Tb2. That isn't given as a value, since the 4f electrons are frozen as a round shell, which leaves out their own gradient.", "Among the atoms of Os, Vzz lies along 2 different directions.", "By Löwdin's projections in our DFT code, Os's d orbitals hold 7.29 electrons, and dxy + dx²−y² − (dxz + dyz)/2 − dz² is −0.02, with z along the axis of Vzz. These counts move charge from anions to cations, so they compare only between sites with like neighbours, and to about 0.03 electron. A positive imbalance makes Vzz more positive, but uneven p orbitals, which aren't counted, often outweigh it.", "Where the asymmetry is near 1, Vzz's sign and axis say little.", "The remaining notes are on the crystal's structure and ground state.", "We don't give the energy above the hull, which is in doubt."]}, "run_times": {"this_property": ["Our DFT code, r²SCAN single point with electric field gradients (16 atoms, 420 k-points): 4.3 min on 4 vCPUs (Intel Xeon).", "Our DFT code, r²SCAN single point with electric field gradients on a coarser k-mesh as a check (16 atoms, 200 k-points): 53 s on 4 vCPUs (Intel Xeon).", "Our DFT code, r²SCAN single point (16 atoms, 200 k-points): 19 s on 16 vCPUs (AMD EPYC).", "Together these used 26 vCPU-minutes."]}}